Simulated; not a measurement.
{"formula": "TiFeIr4Zn2", "space_group": "P4/mmm", "property": "optical response and colour of a metal", "method": {"name": "r²SCAN", "program": "dft", "known_error": "In our tests on 21 metals, its reflectance near 633 nm missed the measured one by 4 percentage points in the median, but by 19 to 28 in copper, TiN and AuAl₂, and in an earlier test by 38 in VN."}, "notes": ["The spectrum is that of independent particles, without local fields or spin–orbit coupling. The free electrons' damping isn't calculated, but taken as 0.1 eV. The transitions between bands are smeared by 0.1 eV, and their lifetimes, which would smooth peaks and dips, are left out.", "A reflectance is a flat surface's at normal incidence, and the colour is that of its mirror reflection in daylight. They and ε are means over polarisations. The film is free-standing and has that mean ε, and the sunlight is AM1.5G. The sphere is far smaller than the wavelength, and a value for a range is a mean over photon energy.", "These are the figures of the magnetic order that is given, and can change much with that order. The plasma energy and colour can be far off if the moments are false.", "The lowest plasmon is taken as the first energy at which ε₁ rises through zero with an ε₂ under 2, or under 5 if that zero is sharp. The strongest peak of energy loss can lie far higher. Over 8 eV ε₁ often grazes zero, so the plasmon can be many eV wide, and another zero could have counted. Its energy hasn't been tested against measurement.", "The remaining notes are on the crystal's structure and ground state.", "r²SCAN can give a metal moments that are too large, or that the real one lacks, and can choose the wrong order."], "values": {"unscreened_plasma_energy_of_free_electrons_eV": 3.63, "polarisation_of_plasmon_and_onset": "none, as they are those of the mean ε", "lowest_plasmon_eV": 20.54, "interband_onset_eV": null, "reflectance_percent": {"450 nm": 58, "550 nm": 57, "633 nm": 56, "650 nm": 57}, "permittivity_at_633_nm": {"ε1": 15, "ε2": 31}, "interband_ε2": {"0.5 eV": 22, "0.75 eV": 17, "1 eV": 15, "1.25 eV": 18, "1.5 eV": 29, "2 eV": 31, "3 eV": 28, "5 eV": 9.4}, "colour_CIELAB": {"L*": 80, "a*": 1, "b*": -1, "C*": 1}, "sunlight_absorbed_by_an_opaque_piece_percent": 45, "daylight_through_a_10_nm_film_percent": 13, "width_of_hyperbolic_range_eV": 0.0, "absorption_of_a_small_sphere_in_water_um2_per_um3": {"400 to 700 nm": 7.6, "700 to 1350 nm": 2.5}, "mean_interband_ε2_from_800_to_2500_nm": 20}, "structure": {"cell": {"a": 4.266, "c": 6.045}, "sites": [["Ti", "1a", 0, 0, 0], ["Fe", "1d", 0.5, 0.5, 0.5], ["Ir", "4i", 0, 0.5, 0.2541], ["Zn", "1b", 0, 0, 0.5], ["Zn", "1c", 0.5, 0.5, 0]], "relaxed_in": "r²SCAN", "starting_structure": "a calculated one from the Open Quantum Materials Database"}, "ground_state": {"method": "r²SCAN", "program": "dft", "energy_above_hull_meV_per_atom": 0, "magnetic_order": "ferromagnetic"}, "notes_on_the_results": {"notes": ["The mean ε₁ first rises through zero at 0.64 eV, but with an ε₂ of 26 that is too damped to count as a plasmon. The lowest zero that is sharp, or has little loss, is the plasmon at 20.54 eV.", "Up to 8 eV, the mean ε₂ of the transitions between bands has a local peak of 33 at 1.8 eV. It is already over 1 at 0.3 eV, the lowest energy that is looked at, so no onset is given. A clear window, in which it stays under 1 just above the plasmon, is looked for only where the plasmon lies under 5 eV.", "The absorption of a small sphere of it in water has no strong, clear peak between 0.5 and 5 eV, but rises to 57 μm² per μm³ by 5 eV. The sphere's plasmon needs ε₁ near −3.5 and a small ε₂.", "From 2.87 eV to 3.09 eV, ε₁ is negative for one polarisation and positive for another, and that is the widest of several such stretches. But to count as hyperbolic it has to be larger in size than ε₂ in both, and no such range is 0.05 eV wide. Within that stretch it comes nearest at 2.97 eV, where ε is 1.5 + 28i across c and −1.6 + 29i along c."]}, "run_times": {"this_property": ["r²SCAN single point with independent-particle optics (8 atoms, 768 k-points, 384-point k-mesh for the optics, 128 bands, k·p interpolation between the k-points, spin-polarised): 2.2 min on 4 vCPUs (AMD EPYC)."]}}